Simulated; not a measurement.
{"guest": "B", "face": "MnP-type RhSi(011)", "about": "B on the face and between the atoms under it. That bears on whether it gathers at the face of a growing film of RhSi, or is buried in it. The face was cut from the crystal with a = 5.57, b = 3.11, c = 6.39 Å, with Si outermost.", "coverage": "1 B atom in the cell, or 1.3 on each nm²", "method": "Plane-wave PAW DFT in VASP 6.6.1, with its usual datasets at 450 eV. rev-vdW-DF2 made the structures, from the proposals of the learned potential PET-MAD. RPBE, BEEF-vdW and r²SCAN+rVV10 are single points on those, with all lengths scaled to each one's own lattice. The face is an ideal one, in a small cell with no other defect, and energies are electronic unless they say otherwise. The slab is Rh32Si32, 9.8 Å thick with its lowest 20 atoms held, in a cell of 0.79 nm² by 23.6 Å. Its k-mesh is 3×3 for structures and 4×4 shifted for energies, which are extrapolated from a Gaussian smearing of 0.2 eV, and have a dipole correction. The slab's runs have no spin, and each state was tested for a magnet from one start in rev-vdW-DF2. Against rev-vdW-DF2's, lengths are +0.8% in RPBE, +0.5% in BEEF-vdW, -0.5% in r²SCAN+rVV10. A depth is measured from the surface that a ball of radius 4 Å traces as it rolls over the film's nuclei. An atom is on the face where that is negative, shallow down to 2.15 Å, and deep from there to 4.3 Å.", "search": "PET-MAD relaxed 224 starts of the atom, on the face and under it, and found 14 minima that leave the other atoms on their sites. DFT relaxed the lowest few of each zone, and also started in up to three shallow holes where PET-MAD has no minimum. A zone's state is the lowest that ended there. Any structure in which whole planes of the film had slid was set aside, even if lower, since these values are for the unfaulted film. PET-MAD then tried 45 bands between near minima, and 48 pushes of the atom. A top is the highest saddle that DFT converged on the lowest route that was found between two states, and was followed down on both sides. A route may begin at any site on the face whose depth is less than −0.8 Å, since moves along the face are taken to be easier. A lower state or route may exist, and a hop this near the face needn't have the bulk's barrier.", "known_errors": ["Our check against measurements, mostly quoted ones, had only lone atoms in pure metals, with no halogen and only two on a lattice site. It added the interstitials' zero-point energies. For the deepest H's energy against the enthalpy of solution in the bulk, in 14 cases (H), rev-vdW-DF2 was off by a mean 0.11 eV (24% of their mean size), and by 21% in the changes between them, which met our mark. The first figure is 42% in RPBE, 52% in BEEF-vdW and 23% in r²SCAN+rVV10. For the face's state against the deepest, beside the enthalpy of segregation, in 15 cases (C, S, Si and H), rev-vdW-DF2 was off by a mean 0.29 eV (23% of their mean size), and by 56% in the changes between them, which missed our mark. The first figure is 25% in RPBE, 25% in BEEF-vdW and 30% in r²SCAN+rVV10. Those on a lattice site were off by 0.70 eV (50%) and 0.75 eV (79%), against measurements that we had marked beforehand as weak.", "For the barriers against measured ones, most of which are of diffusion in the bulk and were set beside the inner hop's, in 15 cases (C, H, N and O), rev-vdW-DF2 was off by a mean 0.24 eV (18% of their mean size), and by 34% in the changes between them, which missed our mark. The first figure is 17% in RPBE, 19% in BEEF-vdW and 19% in r²SCAN+rVV10.", "In random samples, the differences between a case's states and tops moved by a mean 0.01 eV (1% of their mean size) and at most 0.10 eV, in 174 cases, with two more k-points each way in rev-vdW-DF2. Lone atoms' formation energies then moved by a mean 0.01 eV (1% of their mean size) and at most 0.14 eV, in 171 cases. The Bader charges' grid wasn't tested.", "Our DFT code, a second code with its own datasets, differed on the energies between states and tops by a mean 0.02 eV (1% of their mean size) and at most 0.14 eV, in 122 cases, and in r²SCAN+rVV10 by a mean 0.02 eV (1% of their mean size) and at most 0.15 eV, in 122 cases. It didn't repeat the formation energies.", "On lattice sites, a larger slab moved those differences in rev-vdW-DF2 by a mean 0.11 eV (13% of their mean size) and at most 0.53 eV, in 18 cases, and the formation energies by a mean 0.09 eV (5% of their mean size) and at most 0.59 eV, in 20 cases.", "Between the atoms, a larger slab moved those differences in rev-vdW-DF2 by a mean 0.08 eV (4% of their mean size) and at most 0.37 eV, in 9 cases, and the formation energies by a mean 0.05 eV (4% of their mean size) and at most 0.20 eV, in 9 cases.", "With three times the starts, on the same potential, 1 of 119 states and 1 of 15 tops were new or over 0.05 eV lower."], "states": {"on the face": {"formation_energy_eV": {"from": "BH3 less 3/2 H2, in the gas", "rev-vdW-DF2": -0.08, "RPBE": 0.2, "BEEF-vdW": 0.19, "r²SCAN+rVV10": -0.02, "range": "0.28 eV, 229% of their mean size", "signs": "differ"}, "in_rev-vdW-DF2": {"depth_Å": -1.01, "height_over_the_clean_face's_outermost_atoms_Å": 0.29, "nearest_neighbours_Å": {"Si": [2.0, 2.08], "Rh": [2.28, 2.36, 2.36]}, "bader_charge_e": -0.63, "largest_move_of_a_film_atom_Å": 0.41, "strain_energy_of_the_film_without_its_guests_on_the_structures_mesh_eV": 1.02, "wavenumbers_cm-1": "244 413 543", "it_and_its_neighbours_Å": "B 0.00 0.00 0.29; Si 0.11 -0.19 -1.70; Si 1.33 1.59 0.29; Rh -0.94 1.93 -0.49; Rh -2.14 -0.54 -0.54; Rh 0.18 -2.29 -0.27"}}, "shallow": {"formation_energy_eV": {"from": "BH3 less 3/2 H2, in the gas", "rev-vdW-DF2": -0.11, "RPBE": 0.13, "BEEF-vdW": 0.08, "r²SCAN+rVV10": -0.01, "range": "0.24 eV, of values near zero", "signs": "differ"}, "energy_over_that_on_the_face_eV": {"rev-vdW-DF2": -0.03, "RPBE": -0.07, "BEEF-vdW": -0.11, "r²SCAN+rVV10": 0.0, "range": "0.11 eV, of values near zero", "signs": "too near zero to tell"}, "in_rev-vdW-DF2": {"depth_Å": 1.4, "height_over_the_clean_face's_outermost_atoms_Å": -2.23, "nearest_neighbours_Å": {"Si": [2.12, 2.21, 2.24], "Rh": [2.13, 2.17, 2.22, 2.27, 2.43]}, "bader_charge_e": -0.29, "largest_move_of_a_film_atom_Å": 0.29, "strain_energy_of_the_film_without_its_guests_on_the_structures_mesh_eV": 0.7, "wavenumbers_cm-1": "347 493 552", "it_and_its_neighbours_Å": "B 0.00 0.00 -2.23; Si -1.59 0.94 -1.19; Rh -1.74 -0.20 -3.45; Rh -0.54 -1.27 -0.55; Si 0.62 0.23 -4.34; Rh 0.76 1.27 -0.58; Si 1.83 -0.86 -1.27; Rh 0.63 -1.96 -3.17; Rh -0.36 2.19 -3.22"}}, "deep": {"formation_energy_eV": {"from": "BH3 less 3/2 H2, in the gas", "rev-vdW-DF2": 0.15, "RPBE": 0.36, "BEEF-vdW": 0.33, "r²SCAN+rVV10": 0.26, "range": "0.21 eV, 76% of their mean size", "signs": "agree"}, "energy_over_that_on_the_face_eV": {"rev-vdW-DF2": 0.23, "RPBE": 0.16, "BEEF-vdW": 0.14, "r²SCAN+rVV10": 0.27, "range": "0.13 eV, 65% of their mean size", "signs": "agree"}, "in_rev-vdW-DF2": {"depth_Å": 3.84, "height_over_the_clean_face's_outermost_atoms_Å": -4.37, "nearest_neighbours_Å": {"Si": [2.13, 2.22, 2.22], "Rh": [2.15, 2.17, 2.28, 2.28, 2.36]}, "bader_charge_e": -0.3, "largest_move_of_a_film_atom_Å": 0.36, "strain_energy_of_the_film_without_its_guests_on_the_structures_mesh_eV": 0.85, "wavenumbers_cm-1": "328 499 530", "it_and_its_neighbours_Å": "B 0.00 0.00 -4.37; Si 1.68 -0.90 -5.33; Rh 1.75 0.25 -3.15; Rh 0.55 1.23 -6.08; Si -0.65 -0.18 -2.26; Si -1.85 0.81 -5.30; Rh -0.63 2.00 -3.48; Rh -0.72 -1.24 -6.15; Rh 0.36 -2.13 -3.43"}}}, "barriers": {"rates": "By transition-state theory for one atom, at kT/h over the highest in free energy of the top and the two states, with no tunnelling or count of equivalent paths. Only that atom vibrates, harmonically and as in rev-vdW-DF2, with modes under 50 cm⁻¹ raised to that. At a top it has the two modes across its own motion.", "°C": [200, 300, 400], "from the face to the shallow state": {"route": "PET-MAD's route has 4 saddles, of which DFT tried the highest 4. DFT tried the tops of 2 routes.", "inward": {"barrier_eV": {"rev-vdW-DF2": 0.67, "RPBE": 0.58, "BEEF-vdW": 0.57, "r²SCAN+rVV10": 0.73, "range": "0.16 eV, 25% of their mean size"}, "rev-vdW-DF2_zero_point_change_to_the_top_eV": 0.0, "rev-vdW-DF2_prefactor_at_300_°C_per_s": "4.3e+12", "log10_rate_constant_per_s": {"rev-vdW-DF2": [5.5, 6.7, 7.6], "RPBE": [6.4, 7.5, 8.3], "BEEF-vdW": [6.6, 7.6, 8.4], "r²SCAN+rVV10": [4.8, 6.2, 7.1], "range": [1.8, 1.4, 1.3]}}, "outward": {"barrier_eV": {"rev-vdW-DF2": 0.7, "RPBE": 0.65, "BEEF-vdW": 0.68, "r²SCAN+rVV10": 0.73, "range": "0.08 eV, 12% of their mean size"}, "rev-vdW-DF2_zero_point_change_to_the_top_eV": -0.01, "rev-vdW-DF2_prefactor_at_300_°C_per_s": "6.0e+12", "log10_rate_constant_per_s": {"rev-vdW-DF2": [5.4, 6.7, 7.6], "RPBE": [5.9, 7.1, 8.0], "BEEF-vdW": [5.7, 6.9, 7.8], "r²SCAN+rVV10": [5.1, 6.5, 7.4], "range": [0.8, 0.6, 0.6]}}, "top_in_rev-vdW-DF2": {"depth_Å": 1.44, "height_over_the_clean_face's_outermost_atoms_Å": -1.57, "nearest_neighbours_Å": {"Rh": [1.98, 2.06, 2.15], "Si": [2.1, 2.11, 2.27]}, "bader_charge_e": -0.28, "largest_move_of_a_film_atom_Å": 0.64, "strain_energy_of_the_film_without_its_guests_on_the_structures_mesh_eV": 1.37, "wavenumbers_cm-1": "564 657", "it_and_its_neighbours_Å": "B 0.00 0.00 -1.57; Rh 1.43 -0.09 -0.20; Rh 0.06 0.70 -3.51; Si 0.40 2.03 -1.21; Si 0.19 -1.72 -2.78; Rh -0.76 -1.78 -0.63; Si -0.98 0.49 0.42"}, "minima_on_its_two_sides_in_rev-vdW-DF2": {"outer": {"is": "shallow", "depth_Å": 1.37, "eV_against_the_top_on_the_structures_mesh": -0.54}, "inner": {"is": "shallow", "depth_Å": 1.56, "eV_against_the_top_on_the_structures_mesh": -0.57}}}, "from the shallow state to the deep state": {"route": "PET-MAD's route has 1 saddle. DFT tried the tops of 3 routes.", "inward": {"barrier_eV": {"rev-vdW-DF2": 1.36, "RPBE": 1.3, "BEEF-vdW": 1.36, "r²SCAN+rVV10": 1.43, "range": "0.13 eV, 10% of their mean size"}, "rev-vdW-DF2_zero_point_change_to_the_top_eV": -0.01, "rev-vdW-DF2_prefactor_at_300_°C_per_s": "6.1e+12", "log10_rate_constant_per_s": {"rev-vdW-DF2": [-1.6, 1.0, 2.7], "RPBE": [-1.0, 1.4, 3.1], "BEEF-vdW": [-1.6, 0.9, 2.7], "r²SCAN+rVV10": [-2.4, 0.3, 2.2], "range": [1.4, 1.1, 0.9]}}, "outward": {"barrier_eV": {"rev-vdW-DF2": 1.1, "RPBE": 1.07, "BEEF-vdW": 1.11, "r²SCAN+rVV10": 1.16, "range": "0.09 eV, 8% of their mean size"}, "rev-vdW-DF2_zero_point_change_to_the_top_eV": -0.01, "rev-vdW-DF2_prefactor_at_300_°C_per_s": "5.8e+12", "log10_rate_constant_per_s": {"rev-vdW-DF2": [1.2, 3.2, 4.6], "RPBE": [1.4, 3.4, 4.8], "BEEF-vdW": [1.0, 3.1, 4.5], "r²SCAN+rVV10": [0.4, 2.6, 4.1], "range": [1.0, 0.8, 0.7]}}, "top_in_rev-vdW-DF2": {"depth_Å": 2.63, "height_over_the_clean_face's_outermost_atoms_Å": -3.14, "nearest_neighbours_Å": {"Si": [1.97, 2.11], "Rh": [2.01, 2.19, 2.31]}, "bader_charge_e": -0.45, "largest_move_of_a_film_atom_Å": 1.21, "strain_energy_of_the_film_without_its_guests_on_the_structures_mesh_eV": 2.28, "wavenumbers_cm-1": "503 730", "it_and_its_neighbours_Å": "B 0.00 0.00 -3.14; Si 0.11 1.46 -1.81; Rh 1.06 -1.68 -3.47; Si -1.27 -1.26 -4.27; Rh -2.01 0.87 -3.18; Rh 2.13 0.89 -3.19"}, "minima_on_its_two_sides_in_rev-vdW-DF2": {"outer": {"is": "shallow", "depth_Å": 1.4, "eV_against_the_top_on_the_structures_mesh": -1.33}, "inner": {"is": "deep", "depth_Å": 3.83, "eV_against_the_top_on_the_structures_mesh": -1.07}}}}, "doubts": ["Some of these results are doubtful; see the notes after them."], "notes_on_the_results": {"doubts": ["The shallow state isn't the lowest that was found. A structure with one of the film's atoms moved by over 1.5 Å lies 0.12 eV lower, in rev-vdW-DF2 on the structures' mesh, and such structures weren't sought for themselves."]}, "run_times": ["rev-vdW-DF2 single points on a crystal at several volumes in VASP (8 atoms): 872 s on 16 vCPUs (AMD EPYC).", "RPBE single points on a crystal at several volumes in VASP (8 atoms): 295 s on 16 vCPUs (AMD EPYC).", "BEEF-vdW single points on a crystal at several volumes in VASP (8 atoms): 846 s on 16 vCPUs (AMD EPYC).", "r²SCAN+rVV10 single points on a crystal at several volumes in VASP (8 atoms): 819 s on 16 vCPUs (AMD EPYC).", "a search with the learned potential PET-MAD, 6 runs (64 to 65 atoms): 26 to 2,396 s each on 16 vCPUs (AMD EPYC, Intel Xeon).", "rev-vdW-DF2 relaxation of a slab in VASP, with the learned potential PET-MAD choosing the steps, 16 runs (64 to 65 atoms): 799 to 2,580 s each on 16 vCPUs (AMD EPYC, Intel Xeon).", "rev-vdW-DF2 single point on a slab in VASP, with Bader's charges by critic2, 8 runs (64 to 65 atoms): 501 to 888 s each on 16 vCPUs (AMD EPYC, Intel Xeon).", "RPBE, BEEF-vdW and r²SCAN+rVV10 single points on a slab in VASP, 6 runs (64 to 65 atoms): 2,003 to 3,831 s each on 16 vCPUs (AMD EPYC, Intel Xeon).", "rev-vdW-DF2 test for spin in VASP (64 atoms): 1,634 s on 16 vCPUs (AMD EPYC).", "rev-vdW-DF2 test for spin, force constants of a guest, and single point without it in VASP, 5 runs (65 atoms): 2,804 to 4,756 s each on 16 vCPUs (AMD EPYC).", "rev-vdW-DF2 search for a saddle in VASP, with the learned potential PET-MAD choosing the steps, 9 runs (65 atoms): 1,157 to 2,186 s each on 16 vCPUs (AMD EPYC, Intel Xeon).", "rev-vdW-DF2 relaxations from a saddle's two sides in VASP, with the learned potential PET-MAD choosing the steps, 2 runs (65 atoms): 3,647 to 6,250 s each on 16 vCPUs (AMD EPYC, Intel Xeon).", "rev-vdW-DF2 relaxation of a molecule, and its single points in four functionals, in VASP, 2 runs (2 to 4 atoms): 132 to 462 s each on 16 vCPUs (AMD EPYC)."]}